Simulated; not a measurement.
{"formula": "Pr5Ni6In11", "space_group": "Cmmm", "property": "relaxed structure and formation energy", "method": {"name": "r²SCAN", "program": "our DFT code", "known_error": "On compounds of trivalent lanthanides with 4f in the core in our tests, it missed measured volumes by 1.5% and five formation enthalpies by 0.1 eV per atom on average. Its competing phases and elements may have used any of our builds. Put on one zero, their energies agreed within 0.13 meV per atom in nine of ten, but about one magnetic run in fifty ended in another state."}, "notes": ["A learned potential took the relaxation's first steps, and DFT finished it. No distortion of lower symmetry was looked for, except any that an order of spins or orbitals brings, so the crystal may be unstable against one.", "The hull is built from a list of measured and predicted phases of these elements, in the same method. Most of those were relaxed by a learned potential and then loosely by DFT, which in a few left the potential's cell as it was.", "The states at the Fermi level are averaged over about 0.1 eV.", "A label such as Pr1 counts that element's sites, in the structure's order.", "The formation energy is relative to double hcp Pr, ferromagnetic fcc Ni and tetragonal In.", "Our list of phases has no other structure of this formula, so none was compared.", "Pr is calculated as trivalent, with its 4f electrons held in the core, so their moment and levels are left out. Its PAW file is pslibrary's, regenerated with an added f projector that was set by agreement with VASP.", "Holding 4f in the core leaves false steps in formation energy from one lanthanide to the next. The energy above the hull mostly cancels these steps. A frozen 4f shell overstates the lanthanides' contraction."], "values": {"formation_energy_eV_per_atom": -0.494, "energy_above_hull_meV_per_atom": 0, "band_gap_eV": 0.0, "states_at_fermi_level_per_eV_per_atom": 0.36, "unenhanced_sommerfeld_coefficient_mJ_per_K2_per_mol_of_atoms": 0.85, "density_g_per_cm3": 8.14, "volume_Å3_per_atom": 21.51, "magnetic_order_without_4f_moments": "none", "dimensions_of_bonding": 3, "is_polar": false, "nearest_neighbours_Å": {"Ni–Ni": 2.43, "Ni–In": 2.58, "Pr–Ni": 2.88}, "neighbours": {"Pr1": "8 Ni at 3.23 Å and 10 In (2 at 3.31, 4 at 3.59 and 4 at 3.60 Å)", "Pr2": "3 Ni (1 at 2.88 and 2 at 3.22 Å) and 10 In at 3.23 to 3.54 Å", "Ni1": "5 In (2 at 2.58, 1 at 2.67 and 2 at 2.71 Å), 1 Ni at 2.68 Å and 4 Pr at 3.22 Å", "Ni2": "1 Ni at 2.43 Å, 5 In (1 at 2.59, 2 at 2.72 and 2 at 2.83 Å) and 3 Pr (1 at 2.88 and 2 at 3.23 Å)", "In1": "4 Ni at 2.58 Å, 4 In at 3.23 Å and 4 Pr at 3.23 Å", "In2": "2 Ni at 2.71 Å (59° apart), 6 In (2 at 3.07, 2 at 3.15 and 2 at 3.23 Å) and 4 Pr at 3.37 Å [distorted cuboctahedron]", "In3": "2 Ni at 2.59 Å (103° apart), 6 In (2 at 3.07 and 4 at 3.17 Å) and 4 Pr (2 at 3.54 and 2 at 3.59 Å) [cuboctahedron]", "In4": "5 Ni (1 at 2.67 and 4 at 2.83 Å), 2 In at 2.97 Å and 5 Pr (1 at 3.31 and 4 at 3.34 Å)", "In5": "2 Ni at 2.72 Å, 5 In at 2.97 to 3.27 Å and 5 Pr (2 at 3.35, 2 at 3.44 and 1 at 3.60 Å)"}, "shortest_distances_of_other_pairs_Å": {"Pr–Pr": 3.99}, "lowest_mixture_of_other_formulas": [{"formula": "PrNiIn2", "space_group": "Cmcm", "share_of_atoms": 0.803, "formation_energy_eV_per_atom": -0.515, "structure_is_from": "the Materials Project"}, {"formula": "PrNi4In6", "space_group": "I-42m", "share_of_atoms": 0.125, "formation_energy_eV_per_atom": -0.348, "structure_is_from": "OQMD"}, {"formula": "Pr4Ni7In8", "space_group": "Cmmm", "share_of_atoms": 0.072, "formation_energy_eV_per_atom": -0.442, "structure_is_from": "the Materials Project"}], "energy_above_that_mixture_meV_per_atom": -6}, "measured": ["Measured: volume 21.25 Å³/atom (diffraction)."], "structure": {"cell": {"a": 14.638, "b": 14.64, "c": 4.417}, "sites": [["Pr", "2a", 0, 0, 0], ["Pr", "8q", 0.1378, 0.3273, 0.5], ["Ni", "4i", 0, 0.4084, 0], ["Ni", "8q", 0.083, 0.1384, 0.5], ["In", "2c", 0.5, 0, 0.5], ["In", "4g", 0.339, 0, 0], ["In", "4h", 0.1931, 0, 0.5], ["In", "4i", 0, 0.2259, 0], ["In", "8p", 0.1906, 0.1555, 0]], "relaxed_in": "r²SCAN", "before_relaxation": {"source": "a calculated one from the Materials Project", "space_group": "Cmmm", "cell": {"a": 14.434, "b": 14.505, "c": 4.363}, "sites": [["Pr", "2a", 0, 0, 0], ["Pr", "8q", 0.1368, 0.3258, 0.5], ["Ni", "4i", 0, 0.4061, 0], ["Ni", "8q", 0.0815, 0.1378, 0.5], ["In", "2c", 0.5, 0, 0.5], ["In", "4g", 0.34, 0, 0], ["In", "4h", 0.1965, 0, 0.5], ["In", "4i", 0, 0.2259, 0], ["In", "8p", 0.1924, 0.1551, 0]]}}, "notes_on_the_results": {"notes": ["The relaxed crystal is itself among the listed phases, one from the Materials Project, and the Materials Project or the COD lists a sample in its space group.", "No lower state came from starting with parallel or opposed spins."]}, "run_times": {"relaxation_and_ground_state": ["The learned potential PET-OMat, first guess at the structure, which DFT may not use (22 atoms): 9 s on 4 vCPUs (AMD EPYC).", "Our DFT code, r²SCAN single point, 2 runs (22 atoms): 30 s (64 k-points, light settings) and 45 s (24 k-points, spin-polarised) on 4 vCPUs (AMD EPYC).", "Our DFT code, r²SCAN single point, 9 runs: from 15 s (22 atoms, 64 k-points, spin-polarised, light settings) to 48 s (44 atoms, 32 k-points, spin-polarised, light settings) on 16 vCPUs (AMD EPYC), summing to 4.0 min.", "Our DFT code, r²SCAN relaxation (22 atoms, 80 k-points, 5 steps): 24 s on 16 vCPUs (AMD EPYC).", "Our DFT code, r²SCAN single point with band energies (22 atoms, 90 k-points, bands at 112 k-points): 35 s on 16 vCPUs (AMD EPYC).", "Together these used 85 vCPU-minutes."]}}